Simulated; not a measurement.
{"formula": "MnRh2IrO8", "space_group": "Cmmm", "property": "magnetic ground state among collinear orders", "method": {"name": "r²SCAN+U (U = 1.7 eV on Mn)", "program": "The DFT code, and the DFT code for spin–orbit coupling, in r²SCAN's locally collinear form", "known_error": "On oxides and halides with a U in our tests, it told rightly whether a magnet has a net moment or is an antiferromagnet in 158 of 184, missed measured ordered moments by 0.3 μB on average, and gave an order to 10 of 11 that really have none. Its competing phases and elements may have used one too. Put on one zero, their energies agreed within 0.13 meV per atom in nine of ten, but about one magnetic run in fifty ended in another state."}, "notes": ["The moments are spins alone, and a site's is that within a sphere whose radius is about 0.4 of its atom's shortest bond.", "A label such as O1 counts that element's sites, in the structure's order.", "The values with spin–orbit coupling rest on a further run, with no atom moved and the spins started along c. All the others leave it out.", "The polarisation is averaged over about 0.1 eV.", "Moments that are too large can reverse the polarisation's sign, as they do in iron."], "caution": "Some of these results are doubtful; see the notes after them.", "structure": {"cell": {"a": 6.317, "b": 6.342, "c": 6.104}, "sites": [["Mn", "2a", 0, 0, 0], ["Rh", "4l", 0, 0.5, 0.247], ["Ir", "2d", 0, 0, 0.5], ["O", "4g", 0.3004, 0, 0], ["O", "4h", 0.3023, 0, 0.5], ["O", "8n", 0, 0.1896, 0.2432]], "relaxed_in": "r²SCAN+U (U = 1.7 eV on Mn)", "starting_structure": "a calculated one from the Alexandria database"}, "values": {"magnetic_order": "ferrimagnetic", "kind_of_order_is_decided_in_this_method": true, "net_moment_μB_per_formula_unit": 1.5, "magnetisation_T": 0.14, "site_moments_μB": {"Mn": 2.63, "Rh": -0.18, "Ir": -0.3, "O1": -0.04, "O2": -0.07, "O3": -0.09}, "spin_polarisation_at_fermi_level_percent": 14, "with_spin_orbit": {"sizes_of_spin_moments_μB": {"Mn": 2.62, "Rh": 0.18, "Ir": 0.25}, "net_spin_moment_μB_per_formula_unit": 1.63}, "without_it_on_the_same_k_points": {"sizes_of_spin_moments_μB": {"Mn": 2.62, "Rh": 0.18, "Ir": 0.3}, "net_spin_moment_μB_per_formula_unit": 1.49}, "list_of_orders": [{"order": "parallel spins on Mn with Ir opposed", "energy_meV_per_magnetic_atom": 0}, {"order": "spins opposed in half of the Mn–Mn pairs at 4.48 Å and none at 6.10 Å", "energy_meV_per_magnetic_atom": 19.5}, {"order": "spins opposed in all of the Mn–Mn pairs at 4.48 Å and none at 6.10 Å", "energy_meV_per_magnetic_atom": 19.8}, {"order": "spins opposed in half of the Mn–Mn pairs at 4.48 Å and all at 6.10 Å", "energy_meV_per_magnetic_atom": 68}]}, "ground_state": {"method": "r²SCAN+U", "program": "The DFT code, and the DFT code for spin–orbit coupling, in r²SCAN's locally collinear form", "energy_above_hull_meV_per_atom": 20}, "notes_on_the_results": {"notes": ["That build's U acts on slightly different orbitals, and its runs started from the ground state's moments, but not from its filling of the orbitals. Of the runs with and without the coupling, the DFT code warned, as it usually does for a metal with a U, that a state with another order of spins, orbitals or charges may be lower and have a gap.", "With spin–orbit coupling, Ir's spin density can point many ways within each atom, and r²SCAN has no unique form for that. The run with it takes the locally collinear form, which follows the spin's direction at each point. The gap and Ir's spin can depend strongly on that choice, and on the code. The projected form, which is the DFT code's default and takes only the spin along one axis, tends to give narrower gaps, and the multicollinear form wider ones. None is known to be the most accurate.", "The integral of the spin density's size, whatever its direction, is 4.47 μB per formula unit with the coupling and 4.61 without it.", "By their coarse meshes of k-points, the list's energies can be several meV off.", "This is the lowest state found from 23 collinear starts. The list's distances and energies, per Mn, are from rougher runs with fewer k-points, on the structure relaxed from parallel spins. With the two compared states relaxed and with the full k-points, the best other state whose large spins aren't parallel lies 17.1 meV per Mn higher. The list leaves out the state without moments, which lies at +1808.", "The electrons with a U may settle in several states, and this is the lowest that a search found in this cell.", "The crystal comes out as a metal with its U, which suits insulators: a U favours moments, and an order of charges or orbitals that would open a gap can be missed."]}}